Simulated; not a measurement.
{"formula": "TlPd2S3", "space_group": "P-3m1", "property": "orbital make-up of the electronic states", "method": {"name": "r²SCAN, with Löwdin's projections of the states", "program": "our DFT code", "known_error": "In our tests on 61 crystals, our DFT code and VASP agreed within 0.05 eV on a centre and 1 point on a share nine times in ten, but another choice of orbitals often changes a share by 10 to 60% of itself, and typically moves a centre by 0.1 eV, or by 0.3 for an early metal's d and 0.7 for a metal's p."}, "notes": ["Our DFT code projects the states on free atoms' orbitals, made orthogonal by Löwdin's method, and our own script averages over energy, so counts and shares are approximate.", "A shell's centre is the mean energy of the middle 80% of its filled states, over all its element's atoms, and its marks are the means around their 10% and 90% points. Its count includes its share of the bonds, so a formally empty shell has one too.", "Energies are from the valence-band top, and states are counted down to −12 eV, or −17 for Tl 6s, Tl 6p and S 3p. A shell may have gaps between its marks, so its centre is a mean and needn't be a level. Weight in a distant band can pull a mark far out, and the centre too.", "The shares of the highest filled and the lowest empty state are means over any states that are degenerate with them. Those within 0.3 eV can differ, since a flatter band nearby can outweigh that state.", "The rest of the states lies in shells that aren't named, such as most elements' outer s, or in no orbital, as between the atoms. Most metals' empty p shells aren't projected on, so their neighbours' counts and shares take in part of that weight.", "These states are calculated without spin–orbit coupling, which would split Tl 6p."], "caution": "The crystal's structure or ground state is in some doubt; see the notes after the results.", "structure": {"cell": {"a": 7.067, "c": 6.016}, "sites": [["Tl", "2d", "1/3", "2/3", 0.3847], ["Pd", "1a", 0, 0, 0], ["Pd", "3e", 0.5, 0, 0], ["S", "6i", 0.1696, 0.8304, 0.7993]], "relaxed_in": "r²SCAN", "starting_structure": "a calculated one from the Open Quantum Materials Database"}, "values": {"filled_shells": {"Tl 6s": {"electrons_per_atom": 1.9, "centre_eV": -4.81, "lower_mark_eV": -6.5, "upper_mark_eV": -0.8}, "Tl 6p": {"electrons_per_atom": 1.0, "centre_eV": null, "lower_mark_eV": null, "upper_mark_eV": -1.1}, "Pd 4d": {"electrons_per_atom": 8.8, "centre_eV": -3.19, "lower_mark_eV": -5.4, "upper_mark_eV": -1.2}, "S 3p": {"electrons_per_atom": 4.5, "centre_eV": -3.14, "lower_mark_eV": -5.7, "upper_mark_eV": -0.8}}, "shares_within_0.3_eV_of_the_valence_band_top_percent": {"S 3p": 52, "Pd 4d": 28, "Tl 6s": 15, "Tl 6p": 2, "the rest": 4}, "shares_within_0.3_eV_of_the_conduction_band_bottom_percent": {"S 3p": 44, "Pd 4d": 31, "Tl 6p": 13, "Tl 6s": 4, "the rest": 9}, "shares_of_the_highest_filled_state_percent": {"S 3p": 56, "Pd 4d": 25, "Tl 6s": 16, "Tl 6p": 1, "the rest": 2}, "shares_of_the_lowest_empty_state_percent": {"S 3p": 42, "Pd 4d": 31, "Tl 6p": 17, "Tl 6s": 3, "the rest": 8}}, "ground_state": {"method": "r²SCAN", "program": "our DFT code", "energy_above_hull_meV_per_atom": 0, "magnetic_order": "none"}, "notes_on_the_results": {"notes": ["Part of Tl 6p lies far down, among the s bands, which pull its lower mark down to −13.1 eV, and can pull its centre too, which comes out at −4.11 eV, so neither is given as a value.", "The remaining notes are on the crystal's structure and ground state.", "Without spin–orbit coupling, a narrow gap in r²SCAN of a compound of Sb, Te, Hg or Tl can be too wide as well as too narrow."]}, "run_times": {"this_property": ["Our DFT code, r²SCAN single point with density of states (12 atoms, 5×5×5 k-mesh, 9×9×9 k-mesh for the density of states): 20 s on 16 vCPUs (Intel Xeon)."]}}